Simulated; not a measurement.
{"formula": "SiC", "space_group": "P6_3mc", "property": "band gap", "method": {"name": "HSE06, without phonons or spin–orbit coupling, but for the values that name the coupling", "program": "dft", "known_error": "In our tests on 150 semiconductors to which it gave 1 to 4 eV, HSE06 missed the measured gap by 0.3 eV on average, and was up to about 1 eV too narrow in ionic ones."}, "caution": "The crystal's structure or ground state is in some doubt; see the notes after the results.", "values": {"band_gap_eV": 2.65, "gap_type": "indirect", "valence_top_at": "Γ", "conduction_bottom_at": "M", "least_direct_gap_eV": 3.85, "least_direct_gap_at": "M", "band_gap_with_spin_orbit_eV": 2.65}, "measured": ["The measured band gap is 2.8 eV, the lowest indirect exciton gap, at an unstated temperature, taken here to be of the form with space group P6_3mc (quoted by Adachi, Optical Constants of Crystalline and Amorphous Semiconductors, 1999).", "A measured gap includes the effects of vibrations and of spin–orbit coupling, which usually narrow it, and an optical one is lower again by the exciton's binding. Where the gap is indirect, a value that isn't said to be direct or indirect may be the lowest direct gap.", "Measured: band gap 2.8 eV (8-layer polytype, optical).", "Measured: band gap 2.86 eV (8H, indirect, exciton gap).", "Measured on SiC (cubic, F-43m): smallest direct gap 6.0 eV (300 K).", "Measured on SiC (3C, F-43m): smallest direct gap 5.8 eV (X5v-X1c critical point transition, assigned with band calculation, reflectivity)."], "structure": {"cell": {"a": 3.079, "c": 20.137}, "sites": [["Si", "2a", 0, 0, 0], ["Si", "2b", "1/3", "2/3", 0.1249], ["Si", "2b", "1/3", "2/3", 0.3751], ["Si", "2b", "1/3", "2/3", 0.75], ["C", "2a", 0, 0, 0.0938], ["C", "2b", "1/3", "2/3", 0.2186], ["C", "2b", "1/3", "2/3", 0.4688], ["C", "2b", "1/3", "2/3", 0.844]], "relaxed_in": "r²SCAN", "starting_structure": "a measured one from the Crystallography Open Database"}, "ground_state": {"method": "r²SCAN", "program": "dft", "energy_above_hull_meV_per_atom": 0, "band_gap_eV": 2.13, "magnetic_order": "none"}, "notes_on_the_results": {"notes": ["Spin–orbit coupling doesn't change the gap in r²SCAN on this structure, and so is taken not to change HSE06's.", "The remaining notes are on the crystal's structure and ground state.", "One structure of this formula that might lie lower, SiC (a second form in space group R3m, with 98 atoms in its primitive cell), went uncalculated, so the energy above the hull may be too low."]}, "run_times": {"this_property": ["HSE06 single point (16 atoms, 128 k-points): 26 s on 16 vCPUs (AMD EPYC).", "r²SCAN+SOC single point with band energies (16 atoms, 128 k-points, with a search for the band edges over many further k-points): 46 s on 16 vCPUs (AMD EPYC).", "Together these used 19 vCPU-minutes.", "Of these, the runs added for a study of the band edges with spin–orbit coupling (methods run: r²SCAN+SOC) used 12 vCPU-minutes.", "A calculation may also rest on runs that weren't added for it."]}}